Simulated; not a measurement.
{"formula": "MnCu2Zn8", "space_group": "P-1", "property": "relaxed structure and formation energy", "method": {"name": "r²SCAN", "program": "dft", "known_error": "On magnetic metals in our tests, it missed measured formation enthalpies by 0.08 eV per atom and volumes by 2% on average. Its competing phases and elements may have used any of our builds. Put on one zero, their energies agreed within 0.13 meV per atom in nine of ten, but about one magnetic run in fifty ended in another state."}, "notes": ["A learned potential took the relaxation's first steps, and DFT finished it. No distortion of lower symmetry was looked for, except any that an order of spins or orbitals brings, so the crystal may be unstable against one.", "The hull is built from a list of measured and predicted phases of these elements, in the same method. Most of those were relaxed by a learned potential and then loosely by DFT, which in a few left the potential's cell as it was.", "In our tests the cohesive energies of 22 transition metals missed by 0.4 eV per atom on average, and a compound carries its elements' errors in proportion.", "The states at the Fermi level are averaged over about 0.1 eV.", "A label such as Zn1 counts that element's sites, in the structure's order.", "The formation energy is relative to antiferromagnetic δ-Mn (lower in r²SCAN than its usual form), fcc Cu and hcp Zn.", "Our list of phases has no other structure of this formula, so none was compared.", "r²SCAN can give a metal moments that are too large, or that the real one lacks, and can choose the wrong order."], "caution": "Some of these results are doubtful; see the notes after them.", "values": {"formation_energy_eV_per_atom": -0.04, "energy_above_hull_meV_per_atom": 61, "cohesive_energy_eV_per_atom": 2.11, "band_gap_eV": 0.0, "states_at_fermi_level_per_eV_per_atom": 0.29, "unenhanced_sommerfeld_coefficient_mJ_per_K2_per_mol_of_atoms": 0.69, "density_g_per_cm3": 7.93, "volume_Å3_per_atom": 13.43, "magnetic_order": "antiferromagnetic", "kind_of_order_is_decided_in_this_method": true, "net_moment_μB_per_formula_unit": 0.0, "dimensions_of_bonding": 3, "is_polar": false, "nearest_neighbours_Å": {"Cu–Zn": 2.6, "Zn–Zn": 2.6, "Mn–Zn": 2.65}, "neighbours": {"Mn": "10 Zn (8 at 2.65 and 2 at 2.73 Å) and 2 Cu at 2.72 Å [cuboctahedron]", "Cu": "11 Zn at 2.60 to 2.72 Å and 1 Mn at 2.72 Å [cuboctahedron]", "Zn1": "8 Zn at 2.64 to 2.72 Å, 2 Cu at 2.65 Å and 2 Mn at 2.65 and 2.73 Å [cuboctahedron]", "Zn2": "3 Cu (1 at 2.60 and 2 at 2.65 Å), 8 Zn at 2.64 to 2.73 Å and 1 Mn at 2.65 Å [cuboctahedron]", "Zn3": "9 Zn at 2.60 to 2.72 Å and 3 Cu (1 at 2.65, 1 at 2.67 and 1 at 2.69 Å) [cuboctahedron]", "Zn4": "7 Zn at 2.63 to 2.73 Å, 3 Cu (1 at 2.64, 1 at 2.66 and 1 at 2.72 Å) and 2 Mn at 2.65 Å [cuboctahedron]"}, "shortest_distances_of_other_pairs_Å": {"Cu–Cu": 3.72}, "lowest_mixture_of_other_formulas": [{"formula": "Cu17Zn35", "space_group": "P1", "share_of_atoms": 0.506, "formation_energy_eV_per_atom": -0.115, "structure_is_from": "the Materials Project"}, {"formula": "MnZn3", "space_group": "Pm-3m", "share_of_atoms": 0.364, "formation_energy_eV_per_atom": -0.101, "structure_is_from": "the Materials Project"}, {"formula": "CuZn7", "space_group": "P-6m2", "share_of_atoms": 0.13, "formation_energy_eV_per_atom": -0.048, "structure_is_from": "Alexandria"}], "energy_above_that_mixture_meV_per_atom": 61}, "structure": {"cell": {"a": 4.55, "b": 4.671, "c": 7.068, "alpha": 96.09, "beta": 91.59, "gamma": 98.18}, "sites": [["Mn", "1a", 0, 0, 0], ["Cu", "2i", 0.3725, 0.1744, 0.7257], ["Zn", "2i", 0.0845, 0.5505, 0.1841], ["Zn", "2i", 0.1762, 0.0886, 0.3647], ["Zn", "2i", 0.2803, 0.6381, 0.5484], ["Zn", "2i", 0.4565, 0.7241, 0.9104]], "relaxed_in": "r²SCAN", "before_relaxation": {"source": "a calculated one from the Alexandria database", "space_group": "P-1", "cell": {"a": 4.666, "b": 4.696, "c": 7.152, "alpha": 95.96, "beta": 91.06, "gamma": 98.95}, "sites": [["Mn", "1a", 0, 0, 0], ["Cu", "2i", 0.37, 0.1745, 0.7255], ["Zn", "2i", 0.0841, 0.5493, 0.1828], ["Zn", "2i", 0.1746, 0.0872, 0.3621], ["Zn", "2i", 0.2813, 0.6379, 0.5478], ["Zn", "2i", 0.4582, 0.7284, 0.9116]]}}, "notes_on_the_results": {"notes": ["A non-collinear magnetic order, of which none was calculated, is likely to be lower."]}, "run_times": {"relaxation_and_ground_state": ["The learned potential PET-OMat, first guess at the structure, which DFT may not use (11 atoms): 8 s on 4 vCPUs (Intel Xeon).", "r²SCAN single point (11 atoms, 60 k-points, spin-polarised): 12 s on 4 vCPUs (AMD EPYC).", "r²SCAN single point, 15 runs (spin-polarised): from 16 s (11 atoms, 336 k-points, light settings) to 46 s (11 atoms, 594 k-points) on 16 vCPUs (AMD EPYC), summing to 7.2 min.", "r²SCAN relaxation, 4 runs (spin-polarised): from 42 s (22 atoms, 144 k-points, 6 steps) to 74 s (11 atoms, 594 k-points, 6 steps) on 16 vCPUs (AMD EPYC), summing to 3.8 min.", "r²SCAN single point with band energies (22 atoms, 297 k-points, bands at 434 k-points, spin-polarised): 85 s on 16 vCPUs (AMD EPYC).", "Together these used 3.3 vCPU-hours."]}}